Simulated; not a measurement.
{"material": "amorphous SiO₂/largely crystalline HfO₂ with an oxide layer of 50% Bi and 50% Rb", "family": "dipole layers between amorphous silica and largely crystalline hafnia", "design": {"dopant": "Rb", "codopant": "Bi", "share": 50}, "added_cations_1e14_per_cm2": {"Bi": 3.63, "Rb": 3.63}, "method": "Learned potentials made this structure. NEP89 quenched the two films, and PET-MAD relaxed them, and then, with every mass set to 25 u, melted the middle of the stack at 5000 K, held it at 3200 K for 4.5 ps, cooled it to 1400 K in 9 ps and then to 100 K, and relaxed it. r²SCAN at 500 eV (PAW, Γ point, dipole correction) then relaxed it for up to 12 steps, towards 0.12 eV/Å. Atoms tagged 0 stayed where the potentials put them, and those tagged 2 moved as one body. The undoped stacks' and crystalline oxides' values were calculated beforehand in the DFT code, with the same PAW files. A threshold shift is the vacuum step of a blank, which is the same stack with a layer of HfO₂, less this stack's.", "check_against_measurements": "This method missed its check: for six elements, differences between mean shifts were 0.32 V off, where 0.25 was allowed and predicting no change gives 0.44. That supports a large change's direction, and not its size. The other quantities are unchecked. No measured shift was compared for Bi. No measured shift was compared for Rb.", "limits": "There is no silicon channel, gate metal or fixed charge, and the layer was put at the interface by hand. The potentials have no explicit long-range electrostatics. PET-MAD's energies favour large dipoles more than r²SCAN's do, so it probably exaggerates differences between layers. The slab's free faces can set its gap. The melt's height is fixed by an assumed volume for each oxide, which the added thickness mostly repeats.", "note": "This is one small glass. Its step scatters from glass to glass by 0.6 to 1.2 V, depending on the layer, so only the mean of many is a prediction. A state's shares are as the DFT code divides it among the atoms, and another division would give other shares.", "zero_of_the_shifts": "The blank only adds HfO₂ to HfO₂, which should shift nothing, yet its vacuum step lies 0.26 ± 0.05 V from that of the stack with no layer, for an unknown cause. So the zero of these shifts is unsure by about that much, and those from the blank were mostly more negative than the measured ones.", "threshold_shift_of_all_cells_V": {"mean": -1.422, "standard_error": 0.084, "cells": 125, "mean_from_the_stack_with_no_layer": -1.171}, "r2SCAN": {"vacuum_step_hafnia_less_silica_eV": -1.518, "slab_gap_eV": 3.317, "highest_filled_state_shares": {"O": 0.77, "Si": 0.03, "Hf": 0.0, "Rb": 0.0, "Bi": 0.19}, "lowest_empty_state_shares": {"O": 0.44, "Si": 0.01, "Hf": 0.25, "Rb": 0.01, "Bi": 0.29}, "threshold_shift_V": 0.152, "largest_force_left_eV_per_angstrom": 0.072, "dopants": {"Bi": {"effective_coordination_number": 3.46, "oxygen_bond_angstrom": 2.172, "share_of_its_oxygens_on_Si": 0.54, "share_of_its_oxygens_on_Hf": 0.38}, "Rb": {"effective_coordination_number": 5.78, "oxygen_bond_angstrom": 2.951, "share_of_its_oxygens_on_Si": 0.45, "share_of_its_oxygens_on_Hf": 0.55}}, "Si_O_Si_bridges": 44, "oxygens_on_one_Si": 8, "O_O_bonds": 0}, "structure_from_the_learned_potentials": {"cell_angstrom": [10.5, 10.5, 30.0], "elements": "O O O O O Si Si O Si Si Si Si O O O O O O Si O O O Si O Si Si O Si Si O O O O O O Si O O O O Si O O O O Si Si Si O O O Si Si Si O O O O O O O Si O O O Si O O Si Si O O Hf O O O Hf Hf O O O O Hf O O Hf O O Hf O Hf O O O Hf O O O O O Hf Hf O O O O O O O Hf O O O O O O O Hf Hf Hf Hf O O O O O Hf O O Hf Hf O O Hf Hf O O Hf Hf O Hf Hf O O Rb O Bi Rb O Rb Bi O O Rb Bi O O O Bi O", "tags": "0001110111010010110000111011001110100011000101001010110000100111100011111221121121211121112222111222211222222112111211222111222222121121121112211111111111111111", "positions_angstrom": [[0.65, 7.372, 8.78], [7.923, 1.244, 9.008], [8.606, 9.774, 5.995], [2.43, 3.152, 12.978], [2.964, 9.552, 10.278], [8.282, 6.453, 9.929], [7.054, 9.508, 6.438], [7.2, 6.081, 11.07], [8.245, 2.784, 9.357], [6.378, 4.616, 11.067], [3.577, 5.791, 7.37], [3.63, 8.422, 11.207], [9.646, 9.429, 8.303], [1.666, 3.479, 5.443], [8.977, 7.85, 10.297], [0.365, 2.667, 7.542], [9.281, 4.394, 12.475], [3.307, 5.158, 11.516], [6.63, 6.561, 7.174], [2.725, 1.775, 7.065], [2.504, 6.864, 6.771], [7.392, 6.573, 8.618], [2.654, 1.499, 12.846], [1.646, 0.979, 11.643], [6.816, 9.612, 13.9], [6.426, 0.661, 8.746], [4.182, 1.296, 12.238], [9.885, 4.18, 11.032], [10.016, 9.482, 6.735], [9.395, 3.806, 5.671], [9.613, 2.786, 10.204], [9.396, 5.308, 9.92], [5.662, 0.543, 10.164], [0.58, 0.2, 6.552], [7.526, 8.272, 13.344], [1.262, 1.297, 7.555], [8.175, 3.65, 7.984], [7.003, 2.709, 5.744], [7.158, 3.372, 10.414], [5.206, 4.823, 9.963], [0.353, 3.848, 6.395], [1.536, 0.612, 8.983], [5.041, 6.431, 7.462], [2.342, 0.884, 14.24], [3.737, 4.37, 6.625], [2.413, 7.026, 13.634], [5.783, 1.675, 6.054], [3.136, 2.977, 6.06], [5.477, 9.287, 14.764], [4.432, 2.27, 5.327], [4.856, 9.185, 11.892], [7.929, 3.869, 6.397], [3.849, 5.67, 10.107], [1.645, 10.45, 10.412], [6.676, 9.743, 8.011], [6.801, 7.912, 6.268], [5.627, 1.62, 7.688], [6.175, 0.134, 5.612], [6.156, 4.574, 12.645], [0.434, 5.36, 7.012], [0.163, 8.031, 6.318], [10.206, 8.505, 9.493], [0.402, 9.424, 10.622], [6.577, 0.268, 12.726], [1.456, 7.814, 14.672], [0.928, 6.899, 7.224], [2.892, 5.455, 8.802], [7.207, 5.324, 6.287], [5.313, 0.24, 11.722], [2.025, 4.507, 12.197], [1.003, 4.248, 11.018], [3.831, 6.605, 14.207], [10.283, 2.369, 18.645], [1.474, 0.025, 22.661], [10.218, 8.13, 24.671], [6.827, 6.546, 20.993], [6.447, 7.45, 19.12], [3.221, 1.441, 23.144], [1.852, 5.598, 18.841], [10.138, 1.026, 21.015], [6.722, 0.072, 24.615], [3.676, 4.079, 20.07], [10.219, 6.69, 23.147], [7.026, 9.306, 20.074], [6.554, 1.27, 21.054], [8.138, 5.064, 20.588], [4.969, 7.804, 22.857], [4.663, 8.33, 19.56], [1.62, 0.842, 20.465], [3.518, 1.449, 21.022], [4.97, 9.278, 24.246], [8.481, 5.276, 22.661], [3.22, 0.072, 24.617], [8.467, 7.802, 22.859], [0.934, 7.99, 16.582], [8.579, 1.313, 18.833], [2.523, 7.911, 12.269], [6.716, 8.13, 24.673], [4.97, 2.556, 22.854], [6.722, 5.321, 24.616], [4.97, 4.027, 24.244], [1.854, 4.787, 20.704], [0.577, 7.949, 18.781], [10.223, 5.321, 24.621], [3.22, 5.323, 24.619], [3.221, 8.132, 24.671], [8.481, 0.024, 22.661], [1.472, 5.275, 22.662], [10.222, 0.07, 24.619], [10.238, 6.132, 18.762], [10.34, 5.941, 20.842], [8.47, 2.553, 22.859], [2.751, 4.398, 16.409], [6.476, 5.935, 15.22], [7.841, 10.438, 14.882], [1.47, 7.803, 22.86], [5.152, 6.109, 18.186], [2.624, 7.85, 19.401], [3.219, 6.692, 23.146], [6.718, 6.692, 23.147], [1.47, 9.277, 24.246], [2.902, 6.598, 20.989], [6.916, 8.269, 17.332], [10.409, 2.967, 16.802], [4.975, 0.029, 22.66], [10.222, 2.88, 24.668], [8.471, 9.276, 24.246], [6.718, 2.882, 24.67], [1.473, 2.553, 22.857], [1.473, 4.026, 24.246], [8.204, 0.339, 20.514], [3.222, 2.881, 24.67], [9.988, 9.25, 16.388], [3.745, 4.757, 18.104], [6.719, 1.443, 23.145], [8.257, 6.387, 18.92], [5.037, 0.786, 19.023], [8.474, 4.027, 24.245], [4.858, 10.102, 20.502], [9.471, 4.178, 19.16], [5.144, 2.642, 19.91], [10.222, 1.44, 23.144], [4.971, 5.277, 22.66], [4.928, 3.2, 17.98], [7.425, 4.123, 17.098], [4.17, 7.241, 10.266], [5.08, 7.433, 15.794], [10.273, 10.008, 13.463], [1.562, 5.63, 13.293], [3.431, 0.516, 16.664], [7.684, 6.06, 13.467], [0.109, 6.106, 16.705], [2.716, 9.618, 20.316], [4.776, 3.525, 14.569], [0.873, 4.316, 15.536], [1.216, 2.955, 20.076], [6.788, 3.757, 20.137], [2.761, 8.152, 17.387], [8.103, 9.998, 16.904], [1.098, 0.801, 18.607]]}, "structure_after_r2SCAN": {"cell_angstrom": [10.5, 10.5, 30.0], "elements": "O O O O O Si Si O Si Si Si Si O O O O O O Si O O O Si O Si Si O Si Si O O O O O O Si O O O O Si O O O O Si Si Si O O O Si Si Si O O O O O O O Si O O O Si O O Si Si O O Hf O O O Hf Hf O O O O Hf O O Hf O O Hf O Hf O O O Hf O O O O O Hf Hf O O O O O O O Hf O O O O O O O Hf Hf Hf Hf O O O O O Hf O O Hf Hf O O Hf Hf O O Hf Hf O Hf Hf O O Rb O Bi Rb O Rb Bi O O Rb Bi O O O Bi O", "tags": "0001110111010010110000111011001110100011000101001010110000100111100011111221121121211121112222111222211222222112111211222111222222121121121112211111111111111111", "positions_angstrom": [[0.65, 7.372, 8.78], [7.923, 1.244, 9.008], [8.606, 9.774, 5.995], [2.526, 3.069, 13.01], [2.912, 9.429, 10.294], [8.278, 6.422, 9.937], [7.054, 9.508, 6.438], [7.202, 5.994, 11.06], [8.26, 2.774, 9.343], [6.362, 4.558, 11.032], [3.577, 5.791, 7.37], [3.586, 8.348, 11.282], [9.646, 9.429, 8.303], [1.666, 3.479, 5.443], [8.963, 7.829, 10.294], [0.365, 2.667, 7.542], [9.231, 4.254, 12.473], [3.315, 5.086, 11.52], [6.63, 6.561, 7.174], [2.725, 1.775, 7.065], [2.504, 6.864, 6.771], [7.392, 6.573, 8.618], [2.767, 1.43, 12.856], [1.751, 0.903, 11.666], [6.907, 9.289, 13.924], [6.426, 0.661, 8.746], [4.301, 1.262, 12.263], [9.896, 4.135, 11.048], [10.016, 9.482, 6.735], [9.395, 3.806, 5.671], [9.644, 2.782, 10.159], [9.429, 5.306, 9.971], [5.738, 0.458, 10.214], [0.58, 0.2, 6.552], [7.249, 7.921, 13.162], [1.262, 1.297, 7.555], [8.175, 3.65, 7.984], [7.003, 2.709, 5.744], [7.155, 3.32, 10.395], [5.193, 4.772, 9.928], [0.353, 3.848, 6.395], [1.536, 0.612, 8.983], [5.041, 6.431, 7.462], [2.498, 0.821, 14.27], [3.737, 4.37, 6.625], [2.515, 6.914, 13.776], [5.783, 1.675, 6.054], [3.136, 2.977, 6.06], [5.75, 9.059, 15.067], [4.432, 2.27, 5.327], [4.786, 9.147, 11.967], [7.929, 3.869, 6.397], [3.843, 5.621, 10.117], [1.651, 10.411, 10.402], [6.676, 9.743, 8.011], [6.801, 7.912, 6.268], [5.627, 1.62, 7.688], [6.175, 0.134, 5.612], [6.111, 4.465, 12.607], [0.434, 5.36, 7.012], [0.163, 8.031, 6.318], [10.187, 8.495, 9.494], [0.377, 9.427, 10.624], [6.597, 0.061, 12.868], [1.605, 7.643, 14.903], [0.928, 6.899, 7.224], [2.892, 5.455, 8.802], [7.207, 5.324, 6.287], [5.389, 0.139, 11.779], [2.08, 4.438, 12.274], [1.006, 4.199, 11.138], [3.98, 6.544, 14.254], [10.566, 1.706, 18.75], [1.732, -0.715, 22.805], [10.476, 7.39, 24.815], [7.098, 5.851, 21.12], [6.738, 6.817, 19.252], [3.479, 0.701, 23.289], [2.116, 4.914, 18.958], [10.4, 0.315, 21.162], [6.98, -0.668, 24.76], [3.934, 3.39, 20.178], [10.477, 5.95, 23.292], [7.288, 8.621, 20.234], [6.812, 0.568, 21.183], [8.408, 4.379, 20.716], [5.227, 7.064, 23.002], [4.929, 7.657, 19.711], [1.88, 0.174, 20.603], [3.79, 0.769, 21.156], [5.228, 8.538, 24.39], [8.739, 4.536, 22.806], [3.478, -0.668, 24.762], [8.725, 7.062, 23.004], [1.05, 7.562, 16.832], [8.889, 0.576, 18.936], [2.523, 7.829, 12.405], [6.974, 7.39, 24.818], [5.228, 1.816, 22.998], [6.98, 4.581, 24.761], [5.228, 3.287, 24.389], [2.117, 4.108, 20.827], [0.812, 7.285, 19.013], [10.481, 4.581, 24.765], [3.478, 4.582, 24.763], [3.479, 7.392, 24.816], [8.739, -0.716, 22.806], [1.73, 4.534, 22.806], [10.48, -0.67, 24.763], [10.511, 5.464, 18.888], [10.596, 5.219, 20.976], [8.729, 1.813, 23.003], [3.094, 3.886, 16.474], [6.541, 5.566, 15.298], [8.201, 9.816, 14.778], [1.728, 7.063, 23.005], [5.408, 5.499, 18.288], [2.9, 7.209, 19.554], [3.477, 5.952, 23.291], [6.976, 5.952, 23.292], [1.729, 8.537, 24.391], [3.154, 5.905, 21.127], [7.172, 7.698, 17.481], [10.864, 2.407, 16.955], [5.233, -0.711, 22.805], [10.48, 2.14, 24.813], [8.729, 8.536, 24.391], [6.977, 2.142, 24.814], [1.731, 1.813, 23.002], [1.731, 3.286, 24.39], [8.472, -0.35, 20.637], [3.481, 2.141, 24.815], [10.037, 8.782, 16.765], [4.036, 4.126, 18.227], [6.978, 0.703, 23.29], [8.52, 5.715, 19.037], [5.291, 0.109, 19.135], [8.732, 3.286, 24.39], [5.123, 9.441, 20.638], [9.712, 3.497, 19.254], [5.409, 1.968, 20.014], [10.48, 0.7, 23.289], [5.23, 4.537, 22.804], [5.222, 2.572, 18.092], [7.656, 3.684, 17.137], [4.161, 7.182, 10.346], [5.23, 7.084, 15.938], [10.637, 9.743, 13.58], [1.676, 5.51, 13.44], [3.618, 0.07, 16.697], [7.68, 5.82, 13.484], [0.401, 5.6, 16.829], [2.981, 8.946, 20.485], [5.083, 3.042, 14.548], [1.209, 3.796, 15.646], [1.448, 2.276, 20.221], [7.061, 3.061, 20.282], [2.92, 7.65, 17.56], [8.091, 9.537, 16.892], [1.404, 0.144, 18.737]]}, "run_times": ["melt and quench of 2 cells with the learned potential PET-MAD, 64 runs (160 atoms): 1,852 to 6,949 s each on 4 vCPUs (AMD EPYC, Intel Xeon).", "r²SCAN relaxation, 125 runs (160 atoms): 99 to 931 s each on 16 vCPUs (AMD EPYC, Intel Xeon).", "HSE06 single point, 3 runs (160 atoms): 389 to 431 s each on 16 vCPUs (AMD EPYC)."]}